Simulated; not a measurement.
{"formula": "MgTi3Pt4", "space_group": "Pmma", "property": "magnetic ground state among collinear orders", "method": {"name": "r²SCAN", "program": "dft", "known_error": "On metals with no moment on V to Ni or in an f shell in our tests, it told rightly whether a magnet has a net moment or is an antiferromagnet in 4 of 7, gave moments to 7 of 18 that have no magnetic order, and made weak magnets' moments several times too large. Its competing phases and elements may have used any of our builds. Put on one zero, their energies agreed within 0.13 meV per atom in nine of ten, but about one magnetic run in fifty ended in another state."}, "notes": ["The moments are spins alone, and a site's is that within a sphere whose radius is about 0.4 of its atom's shortest bond.", "A label such as Ti1 counts that element's sites, in the structure's order.", "The values with spin–orbit coupling rest on a further run, with no atom moved and the spins started along c. All the others leave it out.", "r²SCAN can give a metal moments that are too large, or that the real one lacks, and can choose the wrong order."], "caution": "Some of these results are doubtful; see the notes after them.", "values": {"magnetic_order": "antiferromagnetic", "kind_of_order_is_decided_in_this_method": true, "net_moment_μB_per_formula_unit": 0.0, "site_moments_μB": {"Ti1": [0.5, -0.5], "Ti3": [0.65, -0.65]}, "with_spin_orbit": {"sizes_of_spin_moments_μB": {"Ti": {"from": 0.0, "to": 0.64}}}, "without_it_on_the_same_k_points": {"sizes_of_spin_moments_μB": {"Ti": {"from": 0.0, "to": 0.66}}}, "list_of_orders": [{"order": "the ground state's order (spins opposed in none of the Ti1–Ti3 pairs at 2.94 Å, all at 3.71 Å, none of the Ti1–Ti1 pairs at 4.57 Å and all at 5.69 Å)", "energy_meV_per_magnetic_atom": -5.2}, {"order": "spins opposed in none of the Ti1–Ti3 pairs at 2.94 Å, all at 3.71 Å, none of the Ti1–Ti1 pairs at 4.57 Å, all of the Ti1–Ti2 pairs at 4.65 Å and none of the Ti1–Ti1 pairs at 5.69 Å", "energy_meV_per_magnetic_atom": -3.8}, {"order": "spins opposed in none of the Ti1–Ti3 pairs at 2.94 Å, none at 3.71 Å, none of the Ti1–Ti1 pairs at 4.57 Å and all at 5.69 Å", "energy_meV_per_magnetic_atom": -2.9}, {"order": "parallel spins (0.3 to 0.6 μB on Ti)", "energy_meV_per_magnetic_atom": 0}]}, "structure": {"cell": {"a": 9.146, "b": 5.672, "c": 4.774}, "sites": [["Mg", "2a", 0, 0, 0], ["Ti", "2b", 0, 0.5, 0], ["Ti", "2e", 0.25, 0, 0.3958], ["Ti", "2f", 0.25, 0.5, 0.3897], ["Pt", "4h", 0, 0.2509, 0.5], ["Pt", "4k", 0.25, 0.2515, 0.8851]], "relaxed_in": "r²SCAN", "starting_structure": "a calculated one from the Alexandria database"}, "ground_state": {"method": "r²SCAN", "program": "dft", "energy_above_hull_meV_per_atom": 44}, "notes_on_the_results": {"notes": ["By their coarse meshes of k-points, the list's energies can be several meV off.", "Spins are parallel out to 2.95 Å, and opposed in all of the Ti1–Ti3 pairs at 3.70 Å and in none of the Ti1–Ti1 pairs at 4.57 Å.", "This is the lowest state found from 35 collinear starts. The list's distances and energies, per magnetic atom, are from rougher runs with fewer k-points, on the structure relaxed from parallel spins. With the two compared states relaxed and with the full k-points, this state lies 6.2 meV per magnetic atom below parallel spins. The list leaves out further states, from +18.2 up. The atoms that count as magnetic here are 2/3 of the Ti."]}}